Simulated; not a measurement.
{"formula": "LaAuZn2", "space_group": "Cmcm", "property": "plasma frequency and Fermi velocity", "method": {"name": "r²SCAN", "program": "The DFT code and BoltzTraP2 26.3.1", "known_error": "In our tests on 28 metals, its plasma frequencies missed the measured ones by 13% in the median and were mostly too high, most of all in the magnets Fe and FeSn, at 1.7 and 2.6 times the measured."}, "notes": ["BoltzTraP2 interpolated the bands from 548 irreducible k-points. The sums over the Fermi surface are at 300 K, without spin–orbit coupling. The plasma frequency is Drude's, unscreened. All electrons are taken to have one mean free path λ, which isn't calculated. Correlations that make electrons heavier are left out."], "values": {"plasma_frequency_eV": 3.92, "rms_fermi_velocity_1e5_m_per_s": 4.7, "resistivity_times_mean_free_path_1e-16_ohm_m2": 16.2, "lowest_plasma_frequency_eV": 3.49, "highest_plasma_frequency_eV": 4.43, "resistivity_times_mean_free_path_along_best_axis_1e-16_ohm_m2": 13.6, "resistivity_times_mean_free_path_along_worst_axis_1e-16_ohm_m2": 19.0}, "structure": {"cell": {"a": 4.679, "b": 10.236, "c": 6.861}, "sites": [["La", "4c", 0, 0.0947, 0.25], ["Au", "4c", 0, 0.797, 0.25], ["Zn", "8f", 0, 0.3785, 0.0638]], "relaxed_in": "r²SCAN", "starting_structure": "a calculated one from the Alexandria database"}, "ground_state": {"method": "r²SCAN", "program": "dft", "energy_above_hull_meV_per_atom": 19, "magnetic_order": "none"}, "notes_on_the_results": {"notes": ["The plasma frequency is 4.43 eV along a, 3.79 along c and 3.49 along b, with a root mean square of 3.92. On their own k-mesh, these sums have 0.55 states per eV and atom at the Fermi level.", "The resistivity times λ is 13.6 × 10⁻¹⁶ Ω m² along a, 17.0 along c and 19.0 along b, with a harmonic mean of 16.2."]}, "run_times": {"this_property": ["r²SCAN single point with band energies (8 atoms, 300 k-points, bands at 90 k-points): 28 s on 4 vCPUs (AMD EPYC).", "r²SCAN single point with band energies, 4 runs (8 atoms, 300 k-points): from 8 s (bands at 240 k-points) to 18 s (bands at 548 k-points) on 16 vCPUs (AMD EPYC), summing to 58 s.", "BoltzTraP2, band interpolation and Boltzmann transport, 3 runs (8 atoms, 5 bands): from 4 s (90 irreducible k-points) to 6 s (548 irreducible k-points) on 4 vCPUs (Intel Xeon), summing to 15 s.", "Together these used 18 vCPU-minutes."]}}